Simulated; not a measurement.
{"formula": "Hg2OI", "space_group": "C2/c", "property": "infrared spectrum", "method": {"name": "r²SCAN+rVV10, from the harmonic vibrations at Γ and the Born charges, with the response to a field in r²SCAN", "program": "dft", "known_error": "In our tests of r²SCAN on 200 measured infrared and Raman lines of 41 crystals, half of the frequencies were within 1.6% and nine in ten within 7%, soft ones worst, but no intensity was compared with a measurement."}, "notes": ["By symmetry, the optical modes are 12Ag + 12Bg, seen in Raman spectra alone; and 11Au + 10Bu, seen in infrared spectra alone.", "Only a few kinds of bond are examined in naming a mode's motion, so it may also stretch others.", "The lines are at their harmonic, transverse frequencies. Stability away from Γ wasn't calculated. Intensities are areas, averaged over directions and for a mole of the formula as it's written. A relative one has the largest as 100, and is null where symmetry forbids the line. Brackets give the direction of the field that is absorbed. Only the main shares of the kinetic energy are given.", "The values leave out spin–orbit coupling.", "The remaining notes are on the crystal's structure and ground state.", "The gap in r²SCAN+rVV10 is typically 20 to 30% too narrow, by our tests."], "structure": {"cell": {"a": 17.798, "b": 6.985, "c": 6.619, "beta": 101.97}, "sites": [["Hg", "8f", 0.0735, 0.161, 0.2772], ["Hg", "8f", 0.2477, 0.0978, 0.7251], ["O", "8f", 0.1966, 0.1453, 0.3359], ["I", "8f", 0.1115, 0.3293, 0.8157]], "relaxed_in": "r²SCAN+rVV10", "starting_structure": "a measured one from the Crystallography Open Database"}, "values": {"infrared_active_lines": 21, "strongest_line_cm-1": 482, "its_intensity_km_per_mol": 825, "total_intensity_km_per_mol": 1583, "highest_polar_longitudinal_frequency_cm-1": 531, "lines": [{"frequency_cm-1": 21, "symmetry": "Bg", "relative_intensity": null, "raman_active": true, "kinetic_energy": "Hg 76%, I 22%"}, {"frequency_cm-1": 23, "symmetry": "Ag", "relative_intensity": null, "raman_active": true, "kinetic_energy": "Hg 89%"}, {"frequency_cm-1": 32, "symmetry": "Bu (⊥ b)", "relative_intensity": 0, "raman_active": false, "kinetic_energy": "Hg 92%"}, {"frequency_cm-1": 33, "symmetry": "Au (∥ b)", "relative_intensity": 0, "raman_active": false, "kinetic_energy": "Hg 90%"}, {"frequency_cm-1": 34, "symmetry": "Ag", "relative_intensity": null, "raman_active": true, "kinetic_energy": "Hg 71%, I 29%"}, {"frequency_cm-1": 34, "symmetry": "Bg", "relative_intensity": null, "raman_active": true, "kinetic_energy": "Hg 77%, I 22%"}, {"frequency_cm-1": 36, "symmetry": "Bg", "relative_intensity": null, "raman_active": true, "kinetic_energy": "I 73%, Hg 26%"}, {"frequency_cm-1": 41, "symmetry": "Bu (⊥ b)", "relative_intensity": 3, "raman_active": false, "kinetic_energy": "I 72%, Hg 28%"}, {"frequency_cm-1": 41, "symmetry": "Ag", "relative_intensity": null, "raman_active": true, "kinetic_energy": "I 53%, Hg 47%"}, {"frequency_cm-1": 48, "symmetry": "Ag", "relative_intensity": null, "raman_active": true, "kinetic_energy": "Hg 96%"}, {"frequency_cm-1": 49, "symmetry": "Au (∥ b)", "relative_intensity": 0, "raman_active": false, "kinetic_energy": "Hg 96%"}, {"frequency_cm-1": 50, "symmetry": "Bu (⊥ b)", "relative_intensity": 2, "raman_active": false, "kinetic_energy": "I 68%, Hg 31%"}, {"frequency_cm-1": 50, "symmetry": "Ag", "relative_intensity": null, "raman_active": true, "kinetic_energy": "Hg 63%, I 36%"}, {"frequency_cm-1": 53, "symmetry": "Bg", "relative_intensity": null, "raman_active": true, "kinetic_energy": "Hg 80%, I 20%"}, {"frequency_cm-1": 56, "symmetry": "Bu (⊥ b)", "relative_intensity": 0, "raman_active": false, "kinetic_energy": "Hg 73%, I 27%"}, {"frequency_cm-1": 60, "symmetry": "Bg", "relative_intensity": null, "raman_active": true, "kinetic_energy": "Hg 53%, I 47%"}, {"frequency_cm-1": 63, "symmetry": "Au (∥ b)", "relative_intensity": 0, "raman_active": false, "kinetic_energy": "Hg 95%"}, {"frequency_cm-1": 64, "symmetry": "Au (∥ b)", "relative_intensity": 6, "raman_active": false, "kinetic_energy": "I 64%, Hg 36%"}, {"frequency_cm-1": 67, "symmetry": "Bg", "relative_intensity": null, "raman_active": true, "kinetic_energy": "Hg 90%"}, {"frequency_cm-1": 67, "symmetry": "Au (∥ b)", "relative_intensity": 0, "raman_active": false, "kinetic_energy": "I 91%"}, {"frequency_cm-1": 71, "symmetry": "Ag", "relative_intensity": null, "raman_active": true, "kinetic_energy": "Hg 51%, I 48%"}, {"frequency_cm-1": 73, "symmetry": "Au (∥ b)", "relative_intensity": 0, "raman_active": false, "kinetic_energy": "Hg 83%"}, {"frequency_cm-1": 75, "symmetry": "Bu (⊥ b)", "relative_intensity": 2, "raman_active": false, "kinetic_energy": "Hg 53%, I 46%"}, {"frequency_cm-1": 75, "symmetry": "Bg", "relative_intensity": null, "raman_active": true, "kinetic_energy": "I 58%, Hg 42%"}, {"frequency_cm-1": 80, "symmetry": "Ag", "relative_intensity": null, "raman_active": true, "kinetic_energy": "Hg 67%, I 28%"}, {"frequency_cm-1": 90, "symmetry": "Au (∥ b)", "relative_intensity": 0, "raman_active": false, "kinetic_energy": "I 91%"}, {"frequency_cm-1": 91, "symmetry": "Ag", "relative_intensity": null, "raman_active": true, "kinetic_energy": "I 92%"}, {"frequency_cm-1": 96, "symmetry": "Bg", "relative_intensity": null, "raman_active": true, "kinetic_energy": "Hg 52%, I 48%"}, {"frequency_cm-1": 100, "symmetry": "Bu (⊥ b)", "relative_intensity": 4, "raman_active": false, "kinetic_energy": "Hg 68%, I 32%"}, {"frequency_cm-1": 137, "symmetry": "Bu (⊥ b)", "relative_intensity": 3, "raman_active": false, "kinetic_energy": "Hg 83%, O 16%"}, {"frequency_cm-1": 154, "symmetry": "Bg", "relative_intensity": null, "raman_active": true, "kinetic_energy": "Hg 91%"}, {"frequency_cm-1": 175, "symmetry": "Au (∥ b)", "relative_intensity": 0, "raman_active": false, "kinetic_energy": "Hg 89%"}, {"frequency_cm-1": 179, "symmetry": "Ag", "relative_intensity": null, "raman_active": true, "kinetic_energy": "Hg 91%"}, {"frequency_cm-1": 242, "symmetry": "Ag", "relative_intensity": null, "raman_active": true, "kinetic_energy": "O 95%"}, {"frequency_cm-1": 253, "symmetry": "Bu (⊥ b)", "relative_intensity": 24, "raman_active": false, "kinetic_energy": "O 81%, Hg 18%"}, {"frequency_cm-1": 267, "symmetry": "Au (∥ b)", "relative_intensity": 0, "raman_active": false, "kinetic_energy": "O 92%"}, {"frequency_cm-1": 316, "symmetry": "Bg", "relative_intensity": null, "raman_active": true, "kinetic_energy": "O 92%"}, {"frequency_cm-1": 412, "symmetry": "Bg", "relative_intensity": null, "raman_active": true, "kinetic_energy": "O 98%", "motion": "stretches Hg–O"}, {"frequency_cm-1": 415, "symmetry": "Bu (⊥ b)", "relative_intensity": 2, "raman_active": false, "kinetic_energy": "O 99%", "motion": "stretches Hg–O"}, {"frequency_cm-1": 456, "symmetry": "Au (∥ b)", "relative_intensity": 0, "raman_active": false, "kinetic_energy": "O 95%", "motion": "stretches Hg–O"}, {"frequency_cm-1": 461, "symmetry": "Ag", "relative_intensity": null, "raman_active": true, "kinetic_energy": "O 94%", "motion": "stretches Hg–O"}, {"frequency_cm-1": 482, "symmetry": "Bu (⊥ b)", "relative_intensity": 100, "raman_active": false, "kinetic_energy": "O 94%", "motion": "stretches Hg–O"}, {"frequency_cm-1": 485, "symmetry": "Bg", "relative_intensity": null, "raman_active": true, "kinetic_energy": "O 95%", "motion": "stretches Hg–O"}, {"frequency_cm-1": 500, "symmetry": "Au (∥ b)", "relative_intensity": 45, "raman_active": false, "kinetic_energy": "O 92%", "motion": "stretches Hg–O"}, {"frequency_cm-1": 514, "symmetry": "Ag", "relative_intensity": null, "raman_active": true, "kinetic_energy": "O 93%", "motion": "stretches Hg–O"}]}, "ground_state": {"method": "r²SCAN+rVV10", "program": "dft", "energy_above_hull_meV_per_atom": 0, "magnetic_order": "none"}, "notes_on_the_results": {"notes": ["The Born charges, as means over directions and each element's atoms, are 2.20 for Hg, −2.59 for O and −1.80 for I. A line's dipole needn't follow from the mean Born charges, since their principal values run from 1.23 to 3.16 for Hg, from −3.69 to −1.73 for O and from −2.22 to −1.37 for I.", "The remaining notes are on the crystal's structure and ground state.", "An estimate puts this formula's other structure higher. It rests on a stored DFT result in the DFT code's r²SCAN+D4, shifted by a fit to the scale of the DFT code's r²SCAN+rVV10. Only the shift depends on a structure that a learned potential relaxed."]}, "run_times": {"this_property": ["r²SCAN+rVV10 finite-difference Γ-point phonons with their ground state (16 atoms, 60 k-points): 5.4 min on 16 vCPUs (Intel Xeon).", "r²SCAN DFPT permittivity and Born charges with their ground state (16 atoms, 60 k-points, further k-points of its own for the field's response): 1.9 min on 16 vCPUs (Intel Xeon).", "Together these used 2.0 vCPU-hours."]}}